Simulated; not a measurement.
{"formula": "Ca2Pd3Ge4Si", "space_group": "P-4m2", "property": "Bader charges", "method": {"name": "r²SCAN, with Bader's analysis of the density", "program": "our DFT code", "known_error": "In our tests on over 100 crystals, our DFT code's and VASP's mean charges of an element differed by 0.01 e in the median, and by about 0.3 e at most, in perchlorates, where our DFT code's match a calculation with all the electrons."}, "notes": ["Sites are numbered by element in the order of the structure's list, and are given only where an element's atoms differ by 0.05 e or more.", "A Bader charge is not an oxidation state: in a salt it's usually smaller, and in an alloy it also counts how the atoms share the space.", "Our own script averages the atoms' charges, and gives any maximum of the density on a bond between two like atoms of a non-metal or metalloid to those atoms.", "Electrons between the atoms, as in an electride, count as an atom's unless the density has a maximum there."], "structure": {"cell": {"a": 4.076, "c": 11.147}, "sites": [["Ca", "2g", 0, 0.5, 0.2497], ["Pd", "1a", 0, 0, 0], ["Pd", "2g", 0, 0.5, 0.6393], ["Ge", "1c", 0.5, 0.5, 0.5], ["Ge", "1d", 0, 0, 0.5], ["Ge", "2g", 0, 0.5, 0.8596], ["Si", "1b", 0.5, 0.5, 0]], "relaxed_in": "r²SCAN", "starting_structure": "a calculated one from the Alexandria database"}, "values": {"mean_charges_e": {"Ca": 1.42, "Pd": -0.78, "Ge": -0.12, "Si": -0.01}, "charges_of_unlike_sites_e": {"Pd1": -0.6, "Pd2": -0.87, "Ge1": 0.07, "Ge2": 0.07, "Ge3": -0.32}, "mean_basin_volumes_Å3": {"Ca": 13.6, "Pd": 21.3, "Ge": 19.0, "Si": 18.1}}, "ground_state": {"method": "r²SCAN", "program": "our DFT code", "energy_above_hull_meV_per_atom": 87, "magnetic_order": "none"}, "run_times": {"this_property": ["Our DFT code, r²SCAN single point with Bader charges (10 atoms, 432 k-points): 40 s on 4 vCPUs (Intel Xeon)."]}}